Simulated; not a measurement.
{"formula": "RbCdAsCl6", "space_group": "P312", "property": "spin–orbit splittings at the band edges", "method": {"name": "r²SCAN with spin–orbit coupling", "program": "dft", "known_error": "In our tests on 11 semiconductors with no atom heavier than tellurium, r²SCAN's split-off energies were typically 5% under the measured ones (in Carrier and Wei, arXiv:cond-mat/0403409), while its gaps are usually too narrow, and its spin splittings have had only one test against measurement (Sakano et al., arXiv:1205.3005)."}, "notes": ["The bands, and so the gap, were made self-consistent with spin–orbit coupling, with no atom moved.", "Coordinates of k are in the reciprocal axes of the conventional cell.", "The remaining notes are on the crystal's structure and ground state.", "The gap of a halide in r²SCAN+rVV10 is typically 25 to 35% too narrow, by our tests."], "structure": {"cell": {"a": 6.648, "c": 7.124}, "sites": [["Rb", "1a", 0, 0, 0], ["Cd", "1d", "1/3", "2/3", 0.5], ["As", "1f", "2/3", "1/3", 0.5], ["Cl", "6l", 0.3769, 0.0134, 0.2938]], "relaxed_in": "r²SCAN+rVV10", "starting_structure": "a calculated one from the Alexandria database"}, "values": {"r²SCAN_gap_without_the_coupling_eV": 3.82, "r²SCAN_gap_with_the_coupling_eV": 3.72, "valence_top_at": "near k = (0.12, 0.08, 0.5)", "conduction_bottom_at": "near k = (0.67, −0.33, 0.25)", "valence_spin_splitting_meV": 5, "conduction_spin_splitting_meV": 170}, "ground_state": {"method": "r²SCAN+rVV10", "program": "dft", "energy_above_hull_meV_per_atom": 69, "magnetic_order": "none"}, "notes_on_the_results": {"notes": ["Without the coupling, neither edge is a threefold level that lies clear of the other bands, so no split-off energy is given.", "Spins at the valence edge: the band's two branches lie 4.5 meV apart. The edge lies 0.198 Å⁻¹ from A, where time reversal makes them meet, and 7.4 meV higher than the band there. That is more than the splitting, so the edge has been moved by something else, and no linear coefficient describes it.", "Spins at the conduction edge: the band's two branches lie 167 meV apart, with their spins along [0 0 1]. The edge is a valley away from the k-points at which time reversal makes them meet, so it has no linear coefficient. Of such points the band comes nearest to the edge at A, 157 meV higher, near which its branches part by 2αk, with α of 0.24 eV Å across [0 0 1] and 0.08 along it."]}, "run_times": {"this_property": ["r²SCAN single point, 2 runs (9 atoms): 13 s (4×4×4 k-mesh) and 20 s (150 k-points) on 4 vCPUs (Intel Xeon).", "r²SCAN single point with band energies, 3 runs (9 atoms, 4×4×4 k-mesh): from 22 s (bands at 24 k-points) to 28 s (bands at 36 k-points) on 4 vCPUs (Intel Xeon), summing to 78 s.", "r²SCAN+SOC single point with band energies (9 atoms, 4×4×4 k-mesh, with a search for the band edges over many further k-points): 40 s on 16 vCPUs (Intel Xeon).", "Together these used 18 vCPU-minutes."]}}